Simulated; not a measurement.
{"formula": "SrAg2Te2", "space_group": "P-3m1", "property": "phonon spectrum", "method": {"name": "harmonic phonons by finite displacements in r²SCAN+rVV10", "program": "Our DFT code for the forces and phonopy 4.13 for the interpolation, with our own scripts for the force constants and sums", "known_error": "In our tests of r²SCAN, 11 of 136 crystals with a measured structure had an imaginary mode, and in 7 crystals whose lowest mode was at 20i to 73i cm⁻¹, VASP's lay within 9 cm⁻¹ of it."}, "notes": ["The force constants are from frozen waves at 8 distinct wavevectors, on a superlattice that is at least 15 Å across.", "The LO–TO splitting is from Born charges and ε∞ found by perturbation theory in our DFT code with r²SCAN.", "The optical frequencies at Γ are without the shift of the longitudinal modes.", "The zone's boundary is listed only where a wave doubles the cell.", "The dispersion's lines are in the reciprocal axes of the conventional cell, and run from Γ up to the wave that doubles the primitive cell. A point with * is interpolated, which is least sure for the lowest branches, and can make a real mode imaginary. At ζ = 0 the longitudinal modes have their shift for that direction.", "A negative frequency is an imaginary one.", "The values leave out spin–orbit coupling.", "The remaining notes are on the crystal's structure and ground state.", "r²SCAN+rVV10 puts Cu's and Ag's filled d levels too high, so such a compound's gap is typically 0.6 to 1.1 eV too narrow, and can close.", "With spin–orbit coupling a gap in r²SCAN+rVV10 is usually too narrow, so it needn't be nearer the real one than the gap without."], "caution": "Some of these results are doubtful; see the notes after them.", "structure": {"cell": {"a": 4.661, "c": 7.665}, "sites": [["Ag", "2d", "1/3", "2/3", 0.3789], ["Sr", "1a", 0, 0, 0], ["Te", "2d", "1/3", "2/3", 0.7525]], "relaxed_in": "r²SCAN+rVV10", "starting_structure": "a calculated one from the Open Quantum Materials Database"}, "values": {"has_imaginary_modes": true, "most_imaginary_frequency_cm-1": -15, "most_imaginary_at": "A", "highest_frequency_cm-1": 165, "optical_frequencies_at_gamma_cm-1": [34, 34, 59, 75, 75, 100, 112, 112, 122, 122, 133, 133], "highest_longitudinal_frequency_at_gamma_cm-1": 162, "frequencies_at_zone_boundary_cm-1": {"A": [-15, -15, 41, 41, 55, 55, 84, 84, 96, 100, 100, 126, 127, 127, 165], "M": [19, 32, 43, 47, 61, 68, 78, 90, 109, 112, 120, 128, 133, 136, 146], "L": [25, 30, 37, 46, 56, 70, 82, 84, 113, 120, 123, 125, 128, 132, 143]}, "dispersion_cm-1": {"(ζ, 0, 0)": {"ζ = 0": [0, 0, 0, 34, 34, 59, 75, 77, 100, 112, 112, 122, 133, 133, 151], "ζ = 1/24*": [-3, 5, 11, 34, 36, 59, 75, 77, 100, 112, 112, 122, 133, 133, 151], "ζ = 1/8*": [7, 15, 32, 35, 43, 59, 77, 78, 101, 111, 113, 124, 130, 132, 151], "ζ = 1/4": [20, 26, 39, 44, 49, 64, 82, 87, 100, 111, 112, 128, 130, 131, 150], "ζ = 3/8*": [20, 36, 41, 42, 54, 68, 87, 88, 104, 110, 118, 128, 132, 134, 148], "ζ = 1/2": [19, 32, 43, 47, 61, 68, 78, 90, 109, 112, 120, 128, 133, 136, 146]}, "(ζ, ζ, 0)": {"ζ = 0": [0, 0, 0, 34, 34, 59, 75, 77, 100, 112, 112, 122, 133, 133, 151], "ζ = 1/24*": [-4, 10, 19, 35, 38, 59, 76, 77, 100, 112, 112, 123, 132, 133, 151], "ζ = 1/6*": [25, 34, 41, 44, 47, 65, 83, 92, 96, 112, 116, 128, 130, 133, 148], "ζ = 1/4": [32, 33, 42, 42, 59, 67, 85, 92, 107, 118, 119, 129, 130, 136, 143], "ζ = 1/3*": [34, 34, 36, 43, 66, 66, 85, 102, 102, 123, 123, 130, 131, 136, 136], "ζ = 1/2": [19, 32, 43, 47, 61, 68, 78, 90, 109, 112, 120, 128, 133, 136, 146]}, "(0, 0, ζ)": {"ζ = 0": [0, 0, 0, 34, 34, 59, 75, 75, 104, 112, 112, 122, 122, 133, 162], "ζ = 1/8*": [-7, -7, 18, 36, 36, 59, 76, 76, 103, 110, 110, 123, 123, 132, 162], "ζ = 1/4*": [-12, -12, 34, 38, 38, 59, 79, 79, 101, 106, 106, 125, 125, 129, 163], "ζ = 3/8*": [-14, -14, 40, 40, 47, 58, 82, 82, 98, 102, 102, 127, 127, 127, 164], "ζ = 1/2": [-15, -15, 41, 41, 55, 55, 84, 84, 96, 100, 100, 126, 127, 127, 165]}}, "density_of_states": {"bin_width_cm-1": 10, "percent_of_modes": [0, 1, 6, 10, 10, 4, 7, 1, 9, 6, 6, 9, 12, 12, 5, 1, 0], "percent_imaginary": 0.2}, "mean_frequency_cm-1": null, "zero_point_energy_meV_per_atom": null, "vibrational_entropy_J_per_K_mol_atoms": null, "isochoric_heat_capacity_J_per_K_mol_atoms": null}, "ground_state": {"method": "r²SCAN+rVV10", "program": "our DFT code", "energy_above_hull_meV_per_atom": 21, "magnetic_order": "none"}, "notes_on_the_results": {"notes": ["There are imaginary modes at 1 of the 8 wavevectors that were calculated. The lowest calculated mode is 15i cm⁻¹ at A. It has 45% of its kinetic energy on Ag, 42% on Te and 13% on Sr, and moves the atoms mostly perpendicular to c. Ag moves furthest. So the crystal would probably distort at 0 K, unless zero-point motion prevents it. Heat can make such a structure stable, which harmonic phonons can't show.", "The sums over the modes don't count as values, since they need every mode to be real. With every imaginary mode, which is 0.2% of all, taken as a real one of the same size, the sums over the zone give a mean frequency of 87 cm⁻¹, a zero-point energy of 16.1 meV per atom, and at 298 K an entropy of 50.5 and a heat capacity of 24.5 J/(K·mol of atoms).", "The remaining notes are on the crystal's structure and ground state.", "Learned potentials relaxed some other structures of this formula and put them higher, and DFT didn't calculate them, so one may still be lower."]}, "run_times": {"this_property": ["Our DFT code, r²SCAN+rVV10 single point, 7 runs (5 atoms, 192 k-points): 9 to 26 s each on 4 vCPUs (AMD EPYC), summing to 2.6 min.", "Our DFT code, r²SCAN+rVV10 single point, 33 runs: from 11 s (10 atoms, 96 k-points) to 33 s (20 atoms, 48 k-points) on 16 vCPUs (AMD EPYC), summing to 12 min.", "Our DFT code, r²SCAN DFPT permittivity and Born charges with their ground state (5 atoms, 196 k-points, 405-point k-mesh for the density and further k-points of its own for the field's response): 39 s on 16 vCPUs (AMD EPYC).", "phonopy, phonon spectrum and thermal properties from given force constants (5 atoms): 2 s on 4 vCPUs (AMD EPYC).", "phonopy, phonon density of states from given force constants (5 atoms): 3 s on 4 vCPUs (AMD EPYC).", "phonopy, phonon dispersion from given force constants (5 atoms): 2 s on 4 vCPUs (AMD EPYC).", "Together these used 3.6 vCPU-hours."]}}